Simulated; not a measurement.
{"formula": "Y2Co3ZnGe4", "space_group": "P-4m2", "property": "altermagnetism and spin splitting", "method": {"name": "r²SCAN", "program": "dft", "known_error": "Its classing of a given order agreed with a second analysis for all 137 antiferromagnets in our tests, so it is as sure as the calculated order and structure."}, "notes": ["The remaining notes are on the crystal's structure and ground state.", "r²SCAN puts the magnetic metals Cr, Fe and Co too low in energy beside many of their compounds, so one that has been made can seem unstable, most of all where that element is among its competing phases.", "r²SCAN can give a metal moments that are too large, or that the real one lacks, and can choose the wrong order."], "structure": {"cell": {"a": 4.055, "c": 9.878}, "sites": [["Y", "2g", 0, 0.5, 0.2614], ["Co", "1a", 0, 0, 0], ["Co", "2g", 0, 0.5, 0.6186], ["Zn", "1b", 0.5, 0.5, 0], ["Ge", "1c", 0.5, 0.5, 0.5], ["Ge", "1d", 0, 0, 0.5], ["Ge", "2g", 0, 0.5, 0.8506]], "relaxed_in": "r²SCAN", "starting_structure": "a calculated one from the Alexandria database"}, "values": {"is_altermagnet": false, "largest_spin_moment_within_a_sphere_μB": 1.57}, "ground_state": {"method": "r²SCAN", "program": "dft", "energy_above_hull_meV_per_atom": 48, "magnetic_order": "antiferromagnetic"}, "notes_on_the_results": {"notes": ["In the calculated order, spins are opposed in all of the Co1–Co1 pairs at 4.06 Å and in none at 5.74 Å. An element's sites are numbered as they come in the structure. The real crystal's pattern can be another.", "It isn't an altermagnet, since a translation takes one spin's atoms to the other's, which makes the two spins' bands the same at every k-point. None of the orders that were searched is one."]}}